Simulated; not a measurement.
{"material": "amorphous Ni₇₅B₂₅", "nominal_atomic_percent": {"B": 25, "Ni": 75}, "how_its_cells_were_made": "The learned potential PET-MAD-S 1.6 cooled 6 melts of about 100 atoms (starting temperature 2400 to 2500 K) at 65 to 69 K/ps, with its pressure corrected to DFT's, to 45% of their starting temperature, and then to 300 K in a few ps. VASP, in r²SCAN at one k-point, with collinear spin from a ferromagnetic start, then relaxed each glass's atoms and volume at 0 K. So fast a quench leaves more disorder than a real glass has, and the composition may really crystallise or unmix.", "cell": "Number 6 of 6. One cell's values scatter about the glass's.", "atoms_in_the_cell": {"B": 26, "Ni": 77}, "structure": {"method": "A learned potential's quench, relaxed in r²SCAN by VASP.", "cubic_cell_side_angstrom": 9.869, "positions_angstrom": {"B": [[8.62, 7.79, 4.38], [8.66, 3.12, 5.52], [5.44, 5.68, 5.36], [3.17, 8.17, 3.26], [2.33, 2.57, 7.19], [9.47, 2.84, 2.45], [6.65, 0.43, 4.01], [9.85, 7.52, 7.55], [4.48, 3.53, 2.29], [2.08, 6.62, 0.53], [3.14, 7.49, 7.22], [3.8, 1.69, 4.56], [5.4, 4.53, 8.41], [0.8, 0.32, 4.42], [4.78, 7.7, 8.17], [5.17, 0.92, 0.94], [5.83, 7.8, 1.5], [8.03, 3.06, 9.22], [1.91, 1.68, 0.5], [8.58, 6.08, 0.7], [4.84, 5.39, 2.45], [9.86, 5.6, 7.43], [2.0, 5.04, 5.07], [8.8, 1.13, 2.23], [7.87, 9.8, 7.11], [0.65, 0.71, 7.79]], "Ni": [[8.66, 1.62, 7.95], [4.75, 9.13, 2.49], [9.16, 9.39, 1.23], [9.78, 6.2, 4.04], [5.72, 6.68, 9.52], [4.81, 6.91, 3.79], [5.23, 7.6, 6.14], [1.06, 0.02, 9.73], [6.09, 0.64, 6.92], [1.91, 4.51, 7.18], [3.9, 5.84, 8.24], [1.01, 2.71, 8.82], [7.59, 2.14, 3.32], [1.78, 8.23, 1.72], [4.05, 9.34, 7.37], [3.73, 3.33, 8.45], [1.12, 3.3, 1.27], [9.61, 9.22, 6.04], [6.4, 5.8, 7.21], [6.93, 0.33, 1.83], [1.57, 6.52, 8.35], [1.18, 6.83, 5.99], [7.12, 4.76, 9.41], [0.65, 5.7, 1.67], [8.9, 7.34, 2.32], [8.32, 6.61, 8.52], [8.6, 4.23, 3.76], [9.75, 4.81, 9.35], [1.15, 4.19, 3.48], [6.72, 8.33, 7.92], [1.98, 0.67, 5.97], [1.56, 8.78, 7.56], [6.77, 6.07, 1.82], [0.1, 4.58, 5.67], [4.9, 1.27, 8.91], [3.75, 2.52, 0.76], [2.71, 0.22, 3.64], [3.93, 6.98, 1.52], [6.96, 4.14, 5.47], [4.06, 1.79, 6.56], [2.4, 3.06, 5.25], [0.88, 8.36, 3.9], [4.9, 4.64, 0.55], [5.75, 2.25, 5.01], [4.77, 4.1, 6.49], [9.12, 1.89, 0.49], [2.96, 4.77, 2.01], [8.36, 4.11, 1.4], [7.96, 1.31, 5.6], [7.13, 6.22, 4.33], [0.41, 2.35, 6.54], [7.52, 8.01, 0.44], [0.09, 2.12, 4.23], [3.04, 8.1, 9.36], [4.16, 4.42, 4.14], [9.07, 9.11, 8.5], [6.27, 4.05, 2.93], [5.08, 1.65, 2.82], [8.45, 4.1, 7.41], [6.86, 8.27, 3.18], [2.81, 2.5, 2.97], [2.32, 4.76, 9.72], [3.18, 0.25, 1.02], [3.47, 6.0, 5.87], [0.94, 0.97, 2.22], [2.32, 6.41, 3.6], [2.96, 8.33, 5.32], [2.65, 1.04, 8.42], [8.58, 6.71, 6.16], [5.21, 8.97, 0.03], [4.91, 9.79, 4.85], [6.38, 2.85, 7.94], [7.2, 8.79, 5.49], [7.1, 0.52, 9.3], [0.18, 7.45, 0.1], [8.75, 9.75, 3.73], [6.42, 2.59, 0.72]]}}, "density": {"method": "The volume that VASP's r²SCAN gave after the learned potential's quench.", "known_error": "Against 31 measured amorphous metals it was 3% high on average, and its root-mean-square error in a change was 9%.", "g_per_cm3": 8.29}}